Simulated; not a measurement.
{"material": "amorphous SiO₂/largely crystalline HfO₂ with an oxide layer of 75% Dy and 25% Ti", "family": "dipole layers between amorphous silica and largely crystalline hafnia", "design": {"dopant": "Dy", "codopant": "Ti", "share": 25}, "added_cations_1e14_per_cm2": {"Dy": 5.44, "Ti": 1.81}, "method": "Learned potentials made this structure. NEP89 quenched the two films, and PET-MAD relaxed them, and then, with every mass set to 25 u, melted the middle of the stack at 5000 K, held it at 3200 K for 4.5 ps, cooled it to 1400 K in 9 ps and then to 100 K, and relaxed it. r²SCAN in our DFT code at 500 eV (PAW, Γ point, dipole correction) then relaxed it for up to 12 steps, towards 0.12 eV/Å. Atoms tagged 0 stayed where the potentials put them, and those tagged 2 moved as one body. The undoped stacks' and crystalline oxides' values were calculated beforehand in our DFT code, with the same PAW files. A threshold shift is the vacuum step of a blank, which is the same stack with a layer of HfO₂, less this stack's. The learned potential is poor for open 4f shells, so it melted Y in place of Dy, and only the DFT relaxation tells the two apart. There Dy is trivalent, with its 4f electrons held in the core, so their levels are left out of the gap.", "check_against_measurements": "This method missed its check: for six elements, differences between mean shifts were 0.32 V off, where 0.25 was allowed and predicting no change gives 0.44. That supports a large change's direction, and not its size. The other quantities are unchecked. Measured with Dy alone, in other stacks: about −0.25 V from a 1 nm cap, of which an unknown share reached the interface (Van Elshocht et al., Journal of Vacuum Science and Technology B 27, 209, 2009). Measured with Ti alone, in other stacks: about +0.25 V for 1 nm of its oxide (Maeng et al., Applied Physics Letters 96, 082905, 2010).", "limits": "There is no silicon channel, gate metal or fixed charge, and the layer was put at the interface by hand. The potentials have no explicit long-range electrostatics. PET-MAD's energies favour large dipoles more than r²SCAN's do, so it probably exaggerates differences between layers. The slab's free faces can set its gap. The melt's height is fixed by an assumed volume for each oxide, which the added thickness mostly repeats.", "note": "This is one small glass. Its step scatters from glass to glass by 0.6 to 1.2 V, depending on the layer, so only the mean of many is a prediction. A state's shares are as our DFT code divides it among the atoms, and another division would give other shares.", "caution": "Some of these results are doubtful; see the notes after them.", "zero_of_the_shifts": "The blank only adds HfO₂ to HfO₂, which should shift nothing, yet its vacuum step lies 0.26 ± 0.05 V from that of the stack with no layer, for an unknown cause. So the zero of these shifts is unsure by about that much, and those from the blank were mostly more negative than the measured ones. This layer's mean shift is negative from the blank and positive from the stack with no layer, so the calculation doesn't show which way it moves a threshold.", "threshold_shift_of_all_cells_V": {"mean": -0.188, "standard_error": 0.069, "cells": 127, "mean_from_the_stack_with_no_layer": 0.077}, "r2SCAN": {"vacuum_step_hafnia_less_silica_eV": -1.397, "slab_gap_eV": 3.645, "highest_filled_state_shares": {"Si": 0.0, "O": 0.94, "Hf": 0.03, "Dy": 0.02, "Ti": 0.01}, "lowest_empty_state_shares": {"Si": 0.01, "O": 0.21, "Hf": 0.02, "Dy": 0.01, "Ti": 0.74}, "threshold_shift_V": -0.129, "largest_force_left_eV_per_angstrom": 0.114, "dopants": {"Dy": {"effective_coordination_number": 4.83, "oxygen_bond_angstrom": 2.267, "share_of_its_oxygens_on_Si": 0.54, "share_of_its_oxygens_on_Hf": 0.46}, "Ti": {"effective_coordination_number": 4.45, "oxygen_bond_angstrom": 1.867, "share_of_its_oxygens_on_Si": 0.2, "share_of_its_oxygens_on_Hf": 0.7}}, "Si_O_Si_bridges": 42, "oxygens_on_one_Si": 12, "O_O_bonds": 0}, "structure_from_the_learned_potentials": {"cell_angstrom": [10.5, 10.5, 29.0], "elements": "Si Si O O Si O Si O Si Si O O O O O O Si O O Si O O Si O O O O O Si O O O O Si O O Si Si O O Si O Si Si O O Si Si O O O O O O Si O O O O O O O Si O O Si O Si Si O O Si O O O Hf Hf O Hf Hf O Hf Hf O O O O O O Hf O O O O O O O O O Hf Hf O O O Hf Hf O O O Hf O O O O Hf O Hf O O Hf Hf O Hf Hf Hf Hf O O O O O Hf O Hf O O O O O Hf O O O Hf Dy O Dy O O Dy O Ti O O Dy O O Dy Dy Ti O O O O O", "tags": "101011110001111000100001101100000001100111100011101010011100011000010001112212221112122122111221222121121112122221211122121121211122221121211122111111111111111111111", "positions_angstrom": [[4.042, 5.91, 13.789], [3.743, 7.962, 6.083], [5.849, 8.284, 12.095], [6.683, 7.696, 7.978], [6.409, 6.745, 12.054], [1.635, 7.896, 9.527], [6.565, 2.031, 15.013], [2.697, 5.6, 9.088], [7.82, 4.75, 7.136], [2.595, 2.684, 7.412], [5.491, 1.182, 6.249], [1.267, 1.31, 13.288], [0.789, 7.904, 13.992], [2.083, 2.848, 11.533], [3.978, 1.297, 10.382], [7.615, 5.301, 8.654], [2.109, 6.927, 8.392], [10.08, 1.79, 8.248], [6.172, 6.309, 10.471], [6.416, 6.373, 8.862], [4.412, 10.348, 8.211], [3.906, 3.559, 7.731], [4.159, 0.345, 6.675], [7.96, 9.896, 12.326], [1.902, 9.002, 11.903], [9.396, 4.462, 6.972], [3.689, 4.359, 14.22], [10.385, 3.522, 13.104], [6.806, 7.455, 6.366], [1.114, 6.364, 7.26], [6.284, 1.548, 8.745], [2.072, 2.208, 8.848], [2.573, 7.153, 5.23], [4.028, 4.717, 8.852], [5.128, 5.672, 8.199], [10.21, 1.864, 10.97], [9.029, 8.836, 9.487], [6.64, 1.864, 7.18], [7.368, 5.939, 6.11], [5.409, 5.822, 12.931], [1.121, 9.001, 10.534], [9.623, 9.452, 15.502], [6.86, 9.301, 11.337], [9.496, 8.738, 6.438], [3.752, 9.564, 5.783], [1.523, 3.654, 6.739], [0.594, 2.355, 12.269], [10.244, 0.96, 9.636], [4.04, 3.817, 10.2], [0.493, 5.216, 5.043], [5.922, 10.304, 10.544], [6.892, 3.44, 6.903], [7.908, 6.83, 12.674], [9.544, 8.254, 7.999], [1.056, 6.641, 5.668], [7.639, 8.408, 10.148], [8.98, 10.45, 9.457], [1.035, 10.446, 9.807], [3.296, 7.754, 7.647], [2.926, 1.389, 6.521], [8.011, 1.134, 6.783], [2.951, 6.82, 13.01], [2.98, 2.552, 10.21], [10.473, 7.84, 5.485], [5.292, 7.533, 5.75], [9.605, 1.288, 6.754], [10.063, 10.273, 6.373], [5.144, 0.626, 9.453], [0.107, 3.94, 6.035], [7.954, 8.522, 5.896], [10.096, 2.412, 5.646], [2.25, 8.274, 13.334], [5.412, 2.264, 20.216], [0.87, 7.578, 18.484], [1.847, 3.999, 22.14], [8.567, 0.498, 23.522], [6.849, 2.392, 18.451], [4.565, 7.504, 21.947], [3.32, 0.5, 23.532], [5.981, 2.25, 22.422], [4.202, 6.662, 15.228], [1.787, 9.535, 18.625], [1.536, 2.25, 17.572], [9.818, 4.003, 21.936], [0.38, 2.217, 20.289], [9.817, 0.501, 21.94], [4.616, 2.254, 23.898], [3.382, 9.058, 19.729], [4.566, 0.504, 21.944], [0.734, 5.75, 22.422], [8.32, 3.82, 17.914], [8.598, 5.804, 19.544], [9.208, 5.823, 16.036], [9.815, 7.502, 21.937], [1.846, 7.502, 22.142], [8.475, 9.293, 19.963], [9.864, 2.253, 23.896], [7.424, 9.251, 23.946], [7.424, 5.746, 23.951], [7.102, 9.239, 18.482], [5.981, 9.25, 22.424], [0.545, 3.926, 18.278], [10.399, 2.12, 16.143], [2.174, 2.251, 23.957], [9.724, 7.535, 19.754], [9.607, 0.601, 19.813], [2.878, 2.126, 16.021], [2.175, 9.251, 23.956], [2.891, 0.918, 18.688], [3.319, 7.501, 23.534], [7.096, 0.5, 22.13], [4.566, 4.008, 21.946], [1.846, 0.501, 22.144], [5.811, 9.195, 20.238], [0.733, 2.25, 22.425], [8.317, 2.236, 19.926], [7.886, 5.852, 17.566], [5.728, 5.706, 20.395], [9.865, 9.247, 23.896], [8.57, 7.497, 23.523], [9.626, 3.952, 19.729], [7.423, 2.248, 23.945], [4.487, 0.352, 19.837], [4.634, 7.334, 19.804], [0.732, 9.25, 22.425], [1.834, 5.605, 18.514], [7.096, 4.0, 22.132], [3.081, 3.804, 18.297], [5.993, 2.433, 16.519], [0.478, 9.383, 20.282], [7.093, 7.498, 22.138], [3.319, 4.0, 23.533], [9.865, 5.748, 23.893], [8.569, 3.998, 23.521], [0.476, 5.696, 20.241], [3.834, 6.745, 17.936], [4.616, 5.751, 23.908], [8.325, 0.464, 17.911], [2.173, 5.751, 23.953], [4.446, 4.196, 19.897], [6.263, 7.356, 18.435], [2.229, 9.237, 16.755], [4.618, 9.253, 23.902], [5.979, 5.748, 22.429], [9.205, 8.462, 13.231], [5.597, 8.996, 16.572], [9.308, 3.821, 14.952], [7.84, 1.015, 15.282], [8.732, 7.819, 17.878], [0.382, 7.499, 16.204], [3.184, 9.322, 14.12], [5.128, 7.214, 16.704], [3.199, 5.806, 20.109], [10.066, 8.486, 10.763], [3.949, 10.266, 15.807], [5.18, 1.404, 14.358], [1.632, 5.808, 16.585], [4.454, 4.111, 16.479], [3.161, 2.281, 13.75], [9.303, 0.542, 16.261], [0.381, 0.528, 18.122], [7.274, 3.343, 14.422], [5.714, 4.06, 18.392], [5.859, 0.474, 18.419], [6.226, 5.735, 16.422]]}, "structure_after_r2SCAN": {"cell_angstrom": [10.5, 10.5, 29.0], "elements": "Si Si O O Si O Si O Si Si O O O O O O Si O O Si O O Si O O O O O Si O O O O Si O O Si Si O O Si O Si Si O O Si Si O O O O O O Si O O O O O O O Si O O Si O Si Si O O Si O O O Hf Hf O Hf Hf O Hf Hf O O O O O O Hf O O O O O O O O O Hf Hf O O O Hf Hf O O O Hf O O O O Hf O Hf O O Hf Hf O Hf Hf Hf Hf O O O O O Hf O Hf O O O O O Hf O O O Hf Dy O Dy O O Dy O Ti O O Dy O O Dy Dy Ti O O O O O", "tags": "101011110001111000100001101100000001100111100011101010011100011000010001112212221112122122111221222121121112122221211122121121211122221121211122111111111111111111111", "positions_angstrom": [[3.964, 5.296, 13.429], [3.743, 7.962, 6.083], [5.818, 8.12, 12.086], [6.683, 7.696, 7.978], [6.375, 6.575, 12.021], [1.491, 7.966, 9.358], [6.466, 1.289, 14.643], [2.708, 5.625, 9.115], [7.82, 4.75, 7.136], [2.595, 2.684, 7.412], [5.491, 1.182, 6.249], [1.182, 0.863, 12.927], [0.826, 7.365, 13.669], [2.026, 2.699, 11.497], [4.003, 1.29, 10.417], [7.615, 5.301, 8.654], [2.109, 6.927, 8.392], [10.08, 1.79, 8.248], [6.111, 6.237, 10.439], [6.416, 6.373, 8.862], [4.412, 10.348, 8.211], [3.906, 3.559, 7.731], [4.159, 0.345, 6.675], [7.922, 9.74, 12.334], [1.996, 8.705, 11.754], [9.396, 4.462, 6.972], [3.735, 3.68, 13.709], [10.379, 3.178, 13.184], [6.806, 7.455, 6.366], [1.114, 6.364, 7.26], [6.284, 1.548, 8.745], [2.072, 2.208, 8.848], [2.573, 7.153, 5.23], [4.028, 4.717, 8.852], [5.128, 5.672, 8.199], [10.074, 1.879, 10.899], [8.991, 8.801, 9.47], [6.64, 1.864, 7.18], [7.368, 5.939, 6.11], [5.452, 5.533, 12.846], [1.093, 8.971, 10.496], [9.54, 8.718, 15.238], [6.809, 9.178, 11.351], [9.496, 8.738, 6.438], [3.752, 9.564, 5.783], [1.523, 3.654, 6.739], [0.546, 2.14, 12.185], [10.179, 0.931, 9.617], [4.001, 3.81, 10.2], [0.493, 5.216, 5.043], [5.886, 10.197, 10.536], [6.892, 3.44, 6.903], [7.887, 6.635, 12.58], [9.544, 8.254, 7.999], [1.056, 6.641, 5.668], [7.621, 8.325, 10.143], [8.931, 10.41, 9.42], [0.992, 10.462, 9.879], [3.296, 7.754, 7.647], [2.926, 1.389, 6.521], [8.011, 1.134, 6.783], [2.954, 6.292, 12.609], [2.971, 2.533, 10.198], [10.473, 7.84, 5.485], [5.292, 7.533, 5.75], [9.605, 1.288, 6.754], [10.063, 10.273, 6.373], [5.164, 0.597, 9.461], [0.107, 3.94, 6.035], [7.954, 8.522, 5.896], [10.096, 2.412, 5.646], [2.298, 7.745, 13.06], [5.155, 1.432, 19.794], [0.605, 6.749, 18.003], [1.546, 3.159, 21.729], [8.266, -0.342, 23.111], [6.605, 1.582, 18.022], [4.264, 6.663, 21.536], [3.019, -0.34, 23.12], [5.68, 1.409, 22.01], [3.834, 5.876, 14.952], [1.541, 8.693, 18.174], [1.408, 1.466, 17.152], [9.517, 3.162, 21.525], [0.121, 1.371, 19.896], [9.516, -0.34, 21.529], [4.315, 1.413, 23.487], [3.115, 8.24, 19.309], [4.265, -0.337, 21.533], [0.433, 4.91, 22.011], [8.106, 2.989, 17.422], [8.342, 4.959, 19.14], [9.016, 5.087, 15.79], [9.514, 6.661, 21.526], [1.545, 6.662, 21.73], [8.203, 8.471, 19.615], [9.563, 1.412, 23.485], [7.123, 8.411, 23.534], [7.123, 4.906, 23.54], [6.843, 8.415, 18.094], [5.68, 8.41, 22.013], [0.334, 3.081, 17.906], [10.324, 1.315, 15.809], [1.873, 1.41, 23.546], [9.456, 6.734, 19.335], [9.347, -0.232, 19.418], [2.795, 1.428, 15.608], [1.874, 8.41, 23.545], [2.67, 0.089, 18.226], [3.018, 6.66, 23.122], [6.795, -0.34, 21.719], [4.265, 3.167, 21.535], [1.545, -0.34, 21.732], [5.534, 8.398, 19.827], [0.432, 1.409, 22.014], [8.063, 1.447, 19.505], [7.599, 5.068, 17.21], [5.459, 4.88, 19.989], [9.564, 8.406, 23.485], [8.269, 6.656, 23.112], [9.375, 3.12, 19.311], [7.122, 1.407, 23.534], [4.233, -0.472, 19.421], [4.355, 6.506, 19.408], [0.432, 8.409, 22.014], [1.586, 4.774, 18.137], [6.795, 3.16, 21.72], [2.865, 2.986, 17.895], [5.763, 1.679, 16.102], [0.214, 8.53, 19.855], [6.792, 6.658, 21.727], [3.018, 3.16, 23.121], [9.564, 4.907, 23.482], [8.268, 3.157, 23.11], [0.208, 4.888, 19.826], [3.59, 5.894, 17.567], [4.315, 4.91, 23.497], [8.091, -0.345, 17.608], [1.872, 4.91, 23.541], [4.213, 3.369, 19.482], [5.992, 6.534, 18.08], [2.171, 8.414, 16.379], [4.317, 8.412, 23.491], [5.678, 4.907, 22.018], [9.24, 8.207, 13.025], [5.483, 8.186, 16.221], [9.113, 3.051, 14.884], [7.77, 0.354, 15.071], [8.409, 7.034, 17.542], [0.288, 6.589, 15.718], [3.258, 8.716, 13.9], [4.874, 6.449, 16.332], [2.932, 4.959, 19.723], [10.037, 8.471, 10.748], [3.924, 9.656, 15.625], [5.149, 0.594, 13.952], [1.468, 4.884, 16.179], [4.21, 3.412, 16.061], [3.199, 1.542, 13.321], [9.211, -0.224, 16.04], [0.143, -0.297, 17.71], [7.153, 2.604, 14.059], [5.514, 3.281, 17.988], [5.557, -0.33, 17.948], [5.966, 4.981, 16.006]]}, "notes_on_the_results": {"known_limit": "Where our DFT code holds a lanthanide's 4f shell in the core, it uses pslibrary's PAW files with an added f projector. That projector was set by agreement with VASP, so a repeat in VASP isn't wholly independent. "}, "run_times": ["melt and quench of 2 cells with the learned potential PET-MAD, 64 runs (165 atoms): 1,990 to 5,839 s each on 4 vCPUs (AMD EPYC, Intel Xeon).", "r²SCAN relaxation in our DFT code, 128 runs (165 atoms): 114 to 1,464 s each on 16 vCPUs (AMD EPYC, Intel Xeon).", "HSE06 single point in our DFT code, 4 runs (165 atoms): 517 to 882 s each on 16 vCPUs (AMD EPYC)."]}